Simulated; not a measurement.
{"formula": "RbCaCoCl5", "space_group": "C2/c", "property": "electric field gradients and quadrupole couplings", "method": {"name": "r²SCAN+U+rVV10 (U = 2.3 eV on Co)", "program": "dft", "known_error": "In our tests on 74 crystals, none a known magnet or with a U, 83 quadrupole couplings lay typically 10% from the measured ones, but small ones can be far off, and in four salts with nearly degenerate d orbitals Fe's Mössbauer splittings were mostly 1.6 to 3 times too large."}, "notes": ["The gradients are for atoms at rest. Vzz is the tensor's principal value of largest size. A coupling is the size of eQVzz/h, for the isotope's tabulated quadrupole moment Q (Stone, IAEA, INDC(NDS)-0833, 2021). A site's number counts its element's sites in the structure's order.", "The gradients are those of the magnetic state, whose order, uneven filling of the orbitals or slight distortion can give a site a gradient or an asymmetry that the structure's symmetry forbids. Where it makes a site's atoms differ, the largest is given. An NQR line leaves out the hyperfine field of that order, which would split it.", "The remaining notes are on the crystal's structure and ground state.", "In our tests on five chlorides and bromides, the gap in r²SCAN with a U was up to 1.5 eV too narrow.", "r²SCAN+U+rVV10 can choose the wrong magnetic order, or give one to a crystal that really has none."], "caution": "The crystal's structure or ground state is in some doubt; see the notes after the results.", "structure": {"cell": {"a": 8.847, "b": 11.954, "c": 9.573, "beta": 112.72}, "sites": [["Rb", "4e", 0, 0.3494, 0.25], ["Ca", "4a", 0, 0, 0], ["Co", "4e", 0, 0.685, 0.25], ["Cl", "4e", 0, 0.0866, 0.25], ["Cl", "8f", 0.1154, 0.2089, 0.6195], ["Cl", "8f", 0.1806, 0.4249, 0.9369]], "relaxed_in": "r²SCAN+U+rVV10 (U = 2.3 eV on Co)", "starting_structure": "a calculated one from the Alexandria database"}, "values": {"sites": {"Rb": {"Vzz_1e21_V_per_m2": 4.54, "asymmetry": 0.27, "isotope": "87Rb", "quadrupole_coupling_size_MHz": 14.7, "highest_NQR_line_MHz": 7.42}, "Ca": {"Vzz_1e21_V_per_m2": -3.21, "asymmetry": 0.26, "isotope": "43Ca", "quadrupole_coupling_size_MHz": 3.16, "highest_NQR_line_MHz": 0.674}, "Co": {"Vzz_1e21_V_per_m2": -1.76, "asymmetry": 0.75, "isotope": "59Co", "quadrupole_coupling_size_MHz": 17.8, "highest_NQR_line_MHz": 3.59}, "Cl1": {"Vzz_1e21_V_per_m2": 2.57, "asymmetry": 0.64, "Vzz_axis": "along c", "isotope": "35Cl", "quadrupole_coupling_size_MHz": 5.08, "highest_NQR_line_MHz": 2.71}, "Cl2": {"Vzz_1e21_V_per_m2": 8.87, "asymmetry": 0.25, "Vzz_axis": "towards a neighbouring Co", "isotope": "35Cl", "quadrupole_coupling_size_MHz": 17.5, "highest_NQR_line_MHz": 8.85}, "Cl3": {"Vzz_1e21_V_per_m2": 9.08, "asymmetry": 0.16, "Vzz_axis": "towards a neighbouring Co", "isotope": "35Cl", "quadrupole_coupling_size_MHz": 17.9, "highest_NQR_line_MHz": 9.01}}}, "ground_state": {"method": "r²SCAN+U+rVV10", "program": "dft", "energy_above_hull_meV_per_atom": 41, "magnetic_order": "ferromagnetic", "kind_of_order_is_decided_in_this_method": false}, "notes_on_the_results": {"notes": ["By Löwdin's projections, Cl1's p orbital along the axis of Vzz holds 1.82 electrons, and the two across it 1.89 each on average; Cl2's p orbital along the axis of Vzz holds 1.79 electrons, and the two across it 1.92 each on average; Cl3's p orbital along the axis of Vzz holds 1.79 electrons, and the two across it 1.93 each on average. These counts move charge from anions to cations, so they compare only between sites with like neighbours, and to about 0.03 electron. In our tests an imbalance of under 0.2 electron followed the gradient poorly.", "The remaining notes are on the crystal's structure and ground state.", "The magnetic order is undecided, since the lowest states are too close to rank with confidence.", "The gap depends on the order: in r²SCAN+U+rVV10 and on the same k-points, another state, with opposed spins and no net moment, has a gap that is 0.08 eV wider.", "The electrons with a U may settle in several states, and this is the lowest that a search found in this cell."]}, "run_times": {"this_property": ["r²SCAN+U+rVV10 single point with electric field gradients (16 atoms, 100 k-points, spin-polarised): 62 s on 16 vCPUs (Intel Xeon).", "r²SCAN+U+rVV10 single point (16 atoms, 100 k-points, spin-polarised): 79 s on 16 vCPUs (Intel Xeon).", "Together these used 38 vCPU-minutes."]}}